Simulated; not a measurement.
{"formula": "NbOF3", "space_group": "Cmcm", "property": "point defect", "of": {"defect": "O vacancy"}, "method": {"name": "DD-RSH-CAM supercell at one k-point, with the atoms held where r²SCAN+rVV10 left them after a search in PBEsol, and corrected for its size", "program": "VASP 6.6.1, with our DFT code for the band gap and the permittivities, and pydefect 0.10.1 for the correction", "known_error": "Seven anion vacancies' levels were 0.2 eV from measured ones on average."}, "notes": ["Charges from +2 to 0 were calculated, in a supercell of 80 atoms whose images lie 11.1 Å apart. There, at one mean-value k-point, away from Γ, VASP relaxed six defect structures with PBEsol, and then, with r²SCAN+rVV10, the best at each charge that the defect held. A relaxation stops, often at its first step in the second functional, once it is predicted to gain under 4 meV more in the first or 8 meV in the second, and that gain is counted. One that runs out of steps may have up to 50 meV left. The size correction (after Kumagai and Oba) uses a static permittivity of 5 to 161 by axis.", "VASP then ran DD-RSH-CAM on three of the defect's structures and on the perfect cell, with the atoms held. Those are the states that were stable in r²SCAN or might become so, and the hybrid hasn't tested any other charge. The valence-band top is the perfect cell's highest level, moved by r²SCAN's step from its k-point to the true top, and the gap of 5.9 eV is DD-RSH-CAM's by our DFT code. DD-RSH-CAM's share of exact exchange falls from 100% at short range to 29% at long range, which is the inverse of the crystal's electronic permittivity, and is half way between at 0.4 Å. Where a band edge is made of d levels whose shell isn't full, DD-RSH-CAM's gap can be far too wide: by 1 to 3 eV in the monoxides from MnO to NiO (Liu et al., 2020, J. Phys.: Condens. Matter 32, 015502). In our tests it is 0.7 eV too wide in TiO₂, whose shell is empty, and in LiCoO₂, whose cobalt has no moment, it is 6.5 eV where HSE06 gives 4.2.", "Only the nearest neighbours are listed, so longer bonds may be left out.", "The remaining notes are on the crystal's structure and ground state.", "In a wide-gap oxide of Ti, V, Nb, Ta, Mo or W, the gap in r²SCAN+rVV10 is typically 0 to 15% below the measured edge of absorption, by our tests."], "caution": "Some of these results are doubtful; see the notes after them.", "values": {"host_band_gap_eV": 5.86, "stable_charges": null, "transition_levels": [{"charges": "+2/+1", "above_valence_band_eV": null, "below_conduction_band_eV": null}, {"charges": "+1/0", "above_valence_band_eV": null, "below_conduction_band_eV": null}]}, "structure": {"cell": {"a": 8.184, "b": 5.575, "c": 5.615}, "sites": [["Nb", "4c", 0, 0.2236, 0.25], ["O", "4a", 0, 0, 0], ["F", "4b", 0, 0.5, 0], ["F", "8g", 0.224, 0.2902, 0.25]], "relaxed_in": "r²SCAN+rVV10", "starting_structure": "a calculated one from the Open Quantum Materials Database"}, "ground_state": {"method": "r²SCAN+rVV10", "program": "our DFT code", "energy_above_hull_meV_per_atom": 0, "magnetic_order": "none"}, "notes_on_the_results": {"notes": ["The study in r²SCAN has these doubts. At a charge of +2 the search missed a lower structure, that of the next charge, so its energy and levels aren't settled. That charge may be the lowest in mid-gap, so the energy there isn't settled. With the Fermi level at the valence-band top, F on O's site and a distant vacancy of F together cost 1.8 eV less, so there this vacancy may turn into such a pair. The hybrid ran only on its structures, so a level beside a charge of +2 isn't settled here either.", "As the Fermi level rises through the gap, the defect's charge seems to go from +2 to +1, then 0. (+2/+1) isn't settled, and came out 4.19 eV above the valence-band top and 1.67 eV below the conduction-band bottom. (+1/0) isn't settled: at a charge of 0, a further electron may well be held like the one before it, but this method can't show by how much. It isn't known whether the defect can turn negative.", "Counting from the valence-band top, the study from r²SCAN+rVV10's energies, in HSE06's gap of 4.0 eV, has (+2/+1) at 2.51 eV; (+1/0) not settled. That puts (+2/+1) 1.54 eV below HSE06's conduction-band bottom. Not all of that study's levels are settled.", "At a charge of +2, its 2 nearest Nb (at first 1.88 Å away) move about 0.2 Å outwards. At a charge of +1, with one unpaired electron and 68% of the atoms' spin on four Nb, one F atom nearby moves 1.9 Å towards the site, and then has 2 Nb at 1.99 to 2.26 Å and 3 F at 2.28 to 2.40 Å, while one other F atom moves 1.9 Å towards the site.", "At a charge of +1, DD-RSH-CAM leaves a force of 0.8 eV/Å, net of any in the perfect cell, on an atom, so that state might gain up to some tenths of an eV by relaxing.", "These further numbers aren't settled. By DD-RSH-CAM's own states, at +2, +1 and 0, (+1/0) lies 0.86 eV inside the conduction band. The energy of so spread an electron depends on the cell. At its one k-point, the perfect crystal's lowest empty level lies 0.06 eV above the conduction-band bottom, and the electron gains up to 0.51 eV by exchange with itself."]}, "run_times": {"this_property": ["Our DFT code, r²SCAN DFPT permittivity and Born charges with their ground state (10 atoms, 72 k-points, further k-points of its own for the field's response): 26 s on 16 vCPUs (AMD EPYC).", "Our DFT code, RPA@r²SCAN dielectric matrix at one q-point with its ground state (10 atoms, 4 k-points, 1,150 empty bands, 150 eV screening cutoff): 10 s on 16 vCPUs (AMD EPYC).", "Our DFT code, DD-RSH-CAM single point (10 atoms, 48 k-points): 18 s on 16 vCPUs (AMD EPYC).", "Our DFT code, r²SCAN single point, 2 runs (10 atoms): 5 s (72 k-points) and 8 s (300 k-points) on 4 vCPUs (AMD EPYC).", "Our DFT code, r²SCAN single point with band energies, 2 runs (10 atoms, 72 k-points): 7 s (bands at 4 k-points) and 9 s (bands at 92 k-points) on 4 vCPUs (AMD EPYC).", "Our DFT code, HSE06 single point (10 atoms, 48 k-points): 16 s on 16 vCPUs (AMD EPYC).", "Our DFT code, r²SCAN single point with band energies (10 atoms, 180 k-points, bands at 4 k-points): 6 s on 4 vCPUs (AMD EPYC).", "Our DFT code, r²SCAN DFPT Γ-point phonons, permittivity and Born charges with their ground state (10 atoms, 72 k-points, further k-points of its own for the field's response): 31 s on 16 vCPUs (AMD EPYC).", "pydefect, finite-size charge corrections, 7 runs: 2 to 3 s each on 4 vCPUs, summing to 16 s.", "Its runs, timed or not, include those on the perfect crystal, and the semilocal search for the defect's structures."]}}